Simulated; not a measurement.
{"series": "Guests in TiN, on the N site", "what_changes": "the guest", "about": "These values are gathered from the members' own records, and the series may have further members that aren't given here. A pair of members is compared in the methods that have both. The methods disagree on it if two put it in opposite orders, each by more than any stated margin, and it's otherwise too close to tell if one is within that margin. Signs are counted likewise. A percentage is null where the mean size is within the margin. Agreement between methods doesn't show that they're right.", "quantities": [{"quantity": "the solution energy from the guest's element, with the replaced atom going to its own pure element, in eV", "methods_and_checks": ["Calculated in the DFT code at 0 K, at r²SCAN's structures, which began from a learned potential's search. The other methods are single points. These solution energies haven't been checked against measurements."], "members": [{"member": "Be", "r²SCAN": 5.21, "PBEsol": 5.13, "RPBE": 4.25, "optB86b-vdW": 5.09}, {"member": "Al", "r²SCAN": 9.29, "PBEsol": 8.81, "RPBE": 7.91, "optB86b-vdW": 8.74}, {"member": "Si", "r²SCAN": 7.08, "PBEsol": 6.75, "RPBE": 5.91, "optB86b-vdW": 6.78}, {"member": "Mn", "r²SCAN": 8.2, "PBEsol": 7.59, "RPBE": 6.78, "optB86b-vdW": 7.54}, {"member": "Fe", "r²SCAN": 7.28, "PBEsol": 6.6, "RPBE": 5.92, "optB86b-vdW": 6.5}, {"member": "Co", "r²SCAN": 6.15, "PBEsol": 5.78, "RPBE": 5.06, "optB86b-vdW": 5.7}, {"member": "Ni", "r²SCAN": 5.61, "PBEsol": 5.38, "RPBE": 4.65, "optB86b-vdW": 5.32}, {"member": "Cu", "r²SCAN": 6.52, "PBEsol": 6.21, "RPBE": 5.5, "optB86b-vdW": 6.19}, {"member": "Zn", "r²SCAN": 7.42, "PBEsol": 7.06, "RPBE": 6.4, "optB86b-vdW": 7.06}, {"member": "Ga", "r²SCAN": 7.65, "PBEsol": 7.33, "RPBE": 6.66, "optB86b-vdW": 7.34}, {"member": "Ru", "r²SCAN": 8.33, "PBEsol": 8.38, "RPBE": 7.32, "optB86b-vdW": 8.2}, {"member": "Rh", "r²SCAN": 6.99, "PBEsol": 7.01, "RPBE": 6.02, "optB86b-vdW": 6.87}, {"member": "Pd", "r²SCAN": 7.04, "PBEsol": 6.85, "RPBE": 5.99, "optB86b-vdW": 6.78}, {"member": "Ag", "r²SCAN": 9.09, "PBEsol": 8.61, "RPBE": 7.87, "optB86b-vdW": 8.58}, {"member": "Cd", "r²SCAN": 10.69, "PBEsol": 10.06, "RPBE": 9.42, "optB86b-vdW": 10.05}, {"member": "In", "r²SCAN": 11.7, "PBEsol": 11.1, "RPBE": 10.44, "optB86b-vdW": 11.1}, {"member": "Sn", "r²SCAN": 11.84, "PBEsol": 11.31, "RPBE": 10.47, "optB86b-vdW": 11.27}, {"member": "Sb", "r²SCAN": 11.36, "PBEsol": 10.89, "RPBE": 9.99, "optB86b-vdW": 10.86}, {"member": "Os", "r²SCAN": 9.65, "PBEsol": 9.74, "RPBE": 8.58, "optB86b-vdW": 9.48}, {"member": "Ir", "r²SCAN": 7.84, "PBEsol": 7.97, "RPBE": 6.83, "optB86b-vdW": 7.74}, {"member": "Pt", "r²SCAN": 7.08, "PBEsol": 7.1, "RPBE": 6.06, "optB86b-vdW": 6.94}, {"member": "Au", "r²SCAN": 8.45, "PBEsol": 8.19, "RPBE": 7.29, "optB86b-vdW": 8.1}, {"member": "Bi", "r²SCAN": 13.32, "PBEsol": 12.8, "RPBE": 11.91, "optB86b-vdW": 12.75}], "agreement": {"margin": 0.05, "PBEsol against r²SCAN": {"on_each_member's_sign": {"agree": 23, "disagree": 0}, "on_each_pair's_order": {"agree": 240, "disagree": 7, "too_close_to_tell": 6}, "mean_difference": -0.31, "mean_absolute_difference_as_percent_of_the_mean_size": 4.0, "mean_absolute_difference_in_changes_between_members_as_percent_of_their_mean_size": 12.0}, "RPBE against r²SCAN": {"on_each_member's_sign": {"agree": 23, "disagree": 0}, "on_each_pair's_order": {"agree": 239, "disagree": 4, "too_close_to_tell": 10}, "mean_difference": -1.15, "mean_absolute_difference_as_percent_of_the_mean_size": 13.7, "mean_absolute_difference_in_changes_between_members_as_percent_of_their_mean_size": 7.8}, "optB86b-vdW against r²SCAN": {"on_each_member's_sign": {"agree": 23, "disagree": 0}, "on_each_pair's_order": {"agree": 242, "disagree": 7, "too_close_to_tell": 4}, "mean_difference": -0.383, "mean_absolute_difference_as_percent_of_the_mean_size": 4.5, "mean_absolute_difference_in_changes_between_members_as_percent_of_their_mean_size": 9.8}}}, {"quantity": "the migration barrier of the guest and a vacancy as a pair, along the easiest direction, in eV", "methods_and_checks": ["Calculated in the DFT code at 0 K, at r²SCAN's structures, which began from a learned potential's search. The other methods are single points. In compounds, activation energies were on average 51% off the measured ones, and 9 of 10 were too high. That misses our mark for the values."], "members": [{"member": "Be", "r²SCAN": 2.46, "PBEsol": 2.2, "RPBE": 2.03, "optB86b-vdW": 2.26}, {"member": "Al", "r²SCAN": 2.27, "PBEsol": 2.12, "RPBE": 1.91, "optB86b-vdW": 2.16}, {"member": "Si", "r²SCAN": 2.91, "PBEsol": 2.64, "RPBE": 2.49, "optB86b-vdW": 2.72}, {"member": "Mn", "r²SCAN": 2.56, "PBEsol": 2.44, "RPBE": 2.22, "optB86b-vdW": 2.43}, {"member": "Fe", "r²SCAN": 2.5, "PBEsol": 2.35, "RPBE": 2.1, "optB86b-vdW": 2.42}, {"member": "Co", "r²SCAN": 2.67, "PBEsol": 2.55, "RPBE": 2.29, "optB86b-vdW": 2.61}, {"member": "Ni", "r²SCAN": 2.82, "PBEsol": 2.72, "RPBE": 2.45, "optB86b-vdW": 2.78}, {"member": "Cu", "r²SCAN": 2.89, "PBEsol": 2.82, "RPBE": 2.55, "optB86b-vdW": 2.86}, {"member": "Zn", "r²SCAN": 2.86, "PBEsol": 2.7, "RPBE": 2.47, "optB86b-vdW": 2.77}, {"member": "Ga", "r²SCAN": 3.06, "PBEsol": 2.83, "RPBE": 2.61, "optB86b-vdW": 2.89}, {"member": "Ru", "r²SCAN": 2.84, "PBEsol": 2.72, "RPBE": 2.4, "optB86b-vdW": 2.77}, {"member": "Rh", "r²SCAN": 3.42, "PBEsol": 3.36, "RPBE": 2.99, "optB86b-vdW": 3.36}, {"member": "Pd", "r²SCAN": 3.61, "PBEsol": 3.57, "RPBE": 3.17, "optB86b-vdW": 3.52}, {"member": "Ag", "r²SCAN": 3.54, "PBEsol": 3.45, "RPBE": 3.14, "optB86b-vdW": 3.46}, {"member": "Cd", "r²SCAN": 3.37, "PBEsol": 3.24, "RPBE": 2.96, "optB86b-vdW": 3.25}, {"member": "In", "note": "A host atom's hop limits the path, and atoms can take wrong sites well under its top. Cycles with two host atoms on wrong sites weren't tried, so the barrier is an upper bound. Its own record lists a doubt.", "r²SCAN": 3.26, "PBEsol": 3.17, "RPBE": 2.85, "optB86b-vdW": 3.2}, {"member": "Sn", "r²SCAN": 3.17, "PBEsol": 3.1, "RPBE": 2.75, "optB86b-vdW": 3.08}, {"member": "Sb", "r²SCAN": 3.16, "PBEsol": 3.08, "RPBE": 2.74, "optB86b-vdW": 3.06}, {"member": "Os", "r²SCAN": 2.62, "PBEsol": 2.46, "RPBE": 2.21, "optB86b-vdW": 2.54}, {"member": "Ir", "r²SCAN": 3.27, "PBEsol": 3.12, "RPBE": 2.81, "optB86b-vdW": 3.15}, {"member": "Pt", "r²SCAN": 3.5, "PBEsol": 3.46, "RPBE": 3.07, "optB86b-vdW": 3.42}, {"member": "Au", "r²SCAN": 3.51, "PBEsol": 3.49, "RPBE": 3.09, "optB86b-vdW": 3.44}, {"member": "Bi", "r²SCAN": 3.02, "PBEsol": 2.95, "RPBE": 2.61, "optB86b-vdW": 2.92}], "agreement": {"margin": 0.05, "all methods": {"on_each_member's_sign": {"agree": 23, "disagree": 0}, "on_each_pair's_order": {"agree": 228, "disagree": 2, "too_close_to_tell": 23}}, "PBEsol against r²SCAN": {"on_each_member's_sign": {"agree": 23, "disagree": 0}, "on_each_pair's_order": {"agree": 231, "disagree": 2, "too_close_to_tell": 20}, "mean_difference": -0.12, "mean_absolute_difference_as_percent_of_the_mean_size": 4.0, "mean_absolute_difference_in_changes_between_members_as_percent_of_their_mean_size": 16.4}, "RPBE against r²SCAN": {"on_each_member's_sign": {"agree": 23, "disagree": 0}, "on_each_pair's_order": {"agree": 234, "disagree": 0, "too_close_to_tell": 19}, "mean_difference": -0.408, "mean_absolute_difference_as_percent_of_the_mean_size": 13.5, "mean_absolute_difference_in_changes_between_members_as_percent_of_their_mean_size": 8.0}, "optB86b-vdW against r²SCAN": {"on_each_member's_sign": {"agree": 23, "disagree": 0}, "on_each_pair's_order": {"agree": 232, "disagree": 1, "too_close_to_tell": 20}, "mean_difference": -0.0965, "mean_absolute_difference_as_percent_of_the_mean_size": 3.2, "mean_absolute_difference_in_changes_between_members_as_percent_of_their_mean_size": 10.5}}}, {"quantity": "the activation energy at a fixed concentration of vacancies, in eV", "methods_and_checks": ["Calculated in the DFT code at 0 K, at r²SCAN's structures, which began from a learned potential's search. The other methods are single points. In compounds, activation energies were on average 51% off the measured ones, and 9 of 10 were too high. That misses our mark for the values."], "members": [{"member": "Be", "r²SCAN": 2.38, "PBEsol": 2.16, "RPBE": 1.98, "optB86b-vdW": 2.2}, {"member": "Al", "r²SCAN": 2.07, "PBEsol": 2.0, "RPBE": 1.75, "optB86b-vdW": 2.02}, {"member": "Si", "r²SCAN": 2.71, "PBEsol": 2.49, "RPBE": 2.33, "optB86b-vdW": 2.58}, {"member": "Mn", "r²SCAN": 2.31, "PBEsol": 2.22, "RPBE": 2.0, "optB86b-vdW": 2.19}, {"member": "Fe", "r²SCAN": 2.46, "PBEsol": 2.33, "RPBE": 2.08, "optB86b-vdW": 2.4}, {"member": "Co", "r²SCAN": 2.64, "PBEsol": 2.51, "RPBE": 2.26, "optB86b-vdW": 2.58}, {"member": "Ni", "r²SCAN": 2.79, "PBEsol": 2.68, "RPBE": 2.42, "optB86b-vdW": 2.75}, {"member": "Cu", "r²SCAN": 2.87, "PBEsol": 2.79, "RPBE": 2.53, "optB86b-vdW": 2.84}, {"member": "Zn", "r²SCAN": 2.83, "PBEsol": 2.74, "RPBE": 2.47, "optB86b-vdW": 2.78}, {"member": "Ga", "r²SCAN": 2.94, "PBEsol": 2.77, "RPBE": 2.52, "optB86b-vdW": 2.83}, {"member": "Ru", "r²SCAN": 2.75, "PBEsol": 2.67, "RPBE": 2.32, "optB86b-vdW": 2.72}, {"member": "Rh", "r²SCAN": 3.37, "PBEsol": 3.3, "RPBE": 2.94, "optB86b-vdW": 3.32}, {"member": "Pd", "r²SCAN": 3.56, "PBEsol": 3.52, "RPBE": 3.13, "optB86b-vdW": 3.48}, {"member": "Ag", "r²SCAN": 3.49, "PBEsol": 3.4, "RPBE": 3.11, "optB86b-vdW": 3.43}, {"member": "Cd", "r²SCAN": 3.26, "PBEsol": 3.2, "RPBE": 2.89, "optB86b-vdW": 3.22}, {"member": "In", "note": "A host atom's hop limits the path, and atoms can take wrong sites well under its top. Cycles with two host atoms on wrong sites weren't tried, so the barrier is an upper bound. Its own record lists a doubt.", "r²SCAN": 3.01, "PBEsol": 3.01, "RPBE": 2.64, "optB86b-vdW": 3.04}, {"member": "Sn", "r²SCAN": 2.84, "PBEsol": 2.85, "RPBE": 2.46, "optB86b-vdW": 2.83}, {"member": "Sb", "r²SCAN": 2.86, "PBEsol": 2.84, "RPBE": 2.48, "optB86b-vdW": 2.82}, {"member": "Os", "r²SCAN": 2.44, "PBEsol": 2.34, "RPBE": 2.02, "optB86b-vdW": 2.41}, {"member": "Ir", "r²SCAN": 3.18, "PBEsol": 3.07, "RPBE": 2.75, "optB86b-vdW": 3.11}, {"member": "Pt", "r²SCAN": 3.45, "PBEsol": 3.41, "RPBE": 3.03, "optB86b-vdW": 3.37}, {"member": "Au", "r²SCAN": 3.47, "PBEsol": 3.44, "RPBE": 3.05, "optB86b-vdW": 3.4}, {"member": "Bi", "r²SCAN": 2.7, "PBEsol": 2.69, "RPBE": 2.33, "optB86b-vdW": 2.66}], "agreement": {"margin": 0.05, "all methods": {"on_each_member's_sign": {"agree": 23, "disagree": 0}, "on_each_pair's_order": {"agree": 224, "disagree": 4, "too_close_to_tell": 25}}, "PBEsol against r²SCAN": {"on_each_member's_sign": {"agree": 23, "disagree": 0}, "on_each_pair's_order": {"agree": 229, "disagree": 3, "too_close_to_tell": 21}, "mean_difference": -0.0848, "mean_absolute_difference_as_percent_of_the_mean_size": 3.0, "mean_absolute_difference_in_changes_between_members_as_percent_of_their_mean_size": 14.5}, "RPBE against r²SCAN": {"on_each_member's_sign": {"agree": 23, "disagree": 0}, "on_each_pair's_order": {"agree": 229, "disagree": 0, "too_close_to_tell": 24}, "mean_difference": -0.387, "mean_absolute_difference_as_percent_of_the_mean_size": 13.4, "mean_absolute_difference_in_changes_between_members_as_percent_of_their_mean_size": 8.2}, "optB86b-vdW against r²SCAN": {"on_each_member's_sign": {"agree": 23, "disagree": 0}, "on_each_pair's_order": {"agree": 229, "disagree": 0, "too_close_to_tell": 24}, "mean_difference": -0.0609, "mean_absolute_difference_as_percent_of_the_mean_size": 2.2, "mean_absolute_difference_in_changes_between_members_as_percent_of_their_mean_size": 9.8}}}, {"quantity": "the binding energy of the lowest pair of the guest and a vacancy, positive where they attract, in eV", "methods_and_checks": ["Calculated in the DFT code at 0 K, at r²SCAN's structures, which began from a learned potential's search. The other methods are single points. In compounds, activation energies were on average 51% off the measured ones, and 9 of 10 were too high. That misses our mark for the values."], "members": [{"member": "Be", "r²SCAN": 0.08, "PBEsol": 0.04, "RPBE": 0.05, "optB86b-vdW": 0.06}, {"member": "Al", "r²SCAN": 0.21, "PBEsol": 0.13, "RPBE": 0.16, "optB86b-vdW": 0.13}, {"member": "Si", "r²SCAN": 0.2, "PBEsol": 0.15, "RPBE": 0.16, "optB86b-vdW": 0.15}, {"member": "Mn", "r²SCAN": 0.25, "PBEsol": 0.22, "RPBE": 0.22, "optB86b-vdW": 0.24}, {"member": "Fe", "r²SCAN": 0.04, "PBEsol": 0.02, "RPBE": 0.02, "optB86b-vdW": 0.02}, {"member": "Co", "r²SCAN": 0.03, "PBEsol": 0.04, "RPBE": 0.03, "optB86b-vdW": 0.03}, {"member": "Ni", "r²SCAN": 0.03, "PBEsol": 0.04, "RPBE": 0.03, "optB86b-vdW": 0.03}, {"member": "Cu", "r²SCAN": 0.03, "PBEsol": 0.03, "RPBE": 0.02, "optB86b-vdW": 0.02}, {"member": "Zn", "r²SCAN": 0.03, "PBEsol": -0.04, "RPBE": 0.0, "optB86b-vdW": -0.01}, {"member": "Ga", "r²SCAN": 0.12, "PBEsol": 0.06, "RPBE": 0.09, "optB86b-vdW": 0.06}, {"member": "Ru", "r²SCAN": 0.09, "PBEsol": 0.05, "RPBE": 0.07, "optB86b-vdW": 0.05}, {"member": "Rh", "r²SCAN": 0.05, "PBEsol": 0.05, "RPBE": 0.05, "optB86b-vdW": 0.04}, {"member": "Pd", "r²SCAN": 0.05, "PBEsol": 0.05, "RPBE": 0.04, "optB86b-vdW": 0.04}, {"member": "Ag", "r²SCAN": 0.04, "PBEsol": 0.04, "RPBE": 0.04, "optB86b-vdW": 0.04}, {"member": "Cd", "r²SCAN": 0.11, "PBEsol": 0.04, "RPBE": 0.06, "optB86b-vdW": 0.03}, {"member": "In", "note": "A host atom's hop limits the path, and atoms can take wrong sites well under its top. Cycles with two host atoms on wrong sites weren't tried, so the barrier is an upper bound. Its own record lists a doubt.", "r²SCAN": 0.26, "PBEsol": 0.15, "RPBE": 0.21, "optB86b-vdW": 0.17}, {"member": "Sn", "r²SCAN": 0.33, "PBEsol": 0.25, "RPBE": 0.28, "optB86b-vdW": 0.25}, {"member": "Sb", "r²SCAN": 0.3, "PBEsol": 0.24, "RPBE": 0.26, "optB86b-vdW": 0.24}, {"member": "Os", "r²SCAN": 0.18, "PBEsol": 0.13, "RPBE": 0.18, "optB86b-vdW": 0.13}, {"member": "Ir", "r²SCAN": 0.08, "PBEsol": 0.05, "RPBE": 0.06, "optB86b-vdW": 0.04}, {"member": "Pt", "r²SCAN": 0.05, "PBEsol": 0.05, "RPBE": 0.05, "optB86b-vdW": 0.04}, {"member": "Au", "r²SCAN": 0.04, "PBEsol": 0.05, "RPBE": 0.04, "optB86b-vdW": 0.04}, {"member": "Bi", "r²SCAN": 0.32, "PBEsol": 0.26, "RPBE": 0.28, "optB86b-vdW": 0.26}], "agreement": {"margin": 0.05, "all methods": {"on_each_member's_sign": {"agree": 9, "disagree": 0, "too_close_to_tell": 14}, "on_each_pair's_order": {"agree": 133, "disagree": 0, "too_close_to_tell": 120}}, "PBEsol against r²SCAN": {"on_each_member's_sign": {"agree": 9, "disagree": 0, "too_close_to_tell": 14}, "on_each_pair's_order": {"agree": 135, "disagree": 0, "too_close_to_tell": 118}, "mean_difference": -0.0357, "mean_absolute_difference_as_percent_of_the_mean_size": 30.1, "mean_absolute_difference_in_changes_between_members_as_percent_of_their_mean_size": 35.0}, "RPBE against r²SCAN": {"on_each_member's_sign": {"agree": 12, "disagree": 0, "too_close_to_tell": 11}, "on_each_pair's_order": {"agree": 140, "disagree": 0, "too_close_to_tell": 113}, "mean_difference": -0.0226, "mean_absolute_difference_as_percent_of_the_mean_size": 17.8, "mean_absolute_difference_in_changes_between_members_as_percent_of_their_mean_size": 19.1}, "optB86b-vdW against r²SCAN": {"on_each_member's_sign": {"agree": 10, "disagree": 0, "too_close_to_tell": 13}, "on_each_pair's_order": {"agree": 134, "disagree": 0, "too_close_to_tell": 119}, "mean_difference": -0.0357, "mean_absolute_difference_as_percent_of_the_mean_size": 28.1, "mean_absolute_difference_in_changes_between_members_as_percent_of_their_mean_size": 30.0}}}]}